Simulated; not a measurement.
{"reaction": "[InCl2Br]2 → 2 InCl2Br", "what": "Splitting the dimer of bromodichloroindium, in the gas", "about": "Each species is calculated as one uncharged molecule in vacuum, in its lowest form found, whatever its form in a real solid, liquid or vapour. Molecules are chosen to fill series, and some have never been made.", "series": ["Splitting the dimer of MCl2Br, in the gas", "Splitting the dimer of InBrZ2, in the gas", "Splitting the dimer of InCl2Z, in the gas"], "method": {"program": "The DFT code, in Gaussian basis sets, with all electrons and scalar relativity (X2C).", "structures": "Shapes, conformers and spins were searched with the learned potential OrbMol-v2. The lowest few of each spin were then relaxed in PBE0-D3(BJ), which also gave the harmonic vibrations. That used x2c-TZVPPall on C and H, and the energies' basis on other atoms.", "energies": "Single points on those structures, each with a search for lower electronic states, in x2c-TZVPPall (quadruple zeta from K on) with added diffuse functions, and with no counterpoise correction. Open shells are unrestricted, and so is a singlet where that lowers it. Each species has the spin that is lowest in ωB97M-V, which is the main method. ωB97M(2) is a double hybrid.", "CCSD(T)": "On restricted Hartree–Fock orbitals, in x2c-TZVPPall, plus MP2's change on going to x2c-QZVPPall with added diffuse functions. Hf to Hg instead have cc-pwCVTZ-PP and cc-pwCVQZ-PP, with core potentials. The valence is correlated, with any shells just under it, and the rest is frozen. It isn't extrapolated to a complete basis.", "thermal_terms": "An ideal gas at 1 bar, of rigid rotors with PBE0-D3(BJ)'s unscaled harmonic vibrations. The entropy of modes under about 100 cm⁻¹ is damped by Grimme's formula. Only one conformer counts, so entropies and free energies of floppy molecules are rough. All the methods share these terms, and the spin–orbit shift.", "charges_and_bond_orders": "Intrinsic charges and spin populations come from the DFT code's own form of intrinsic atomic orbitals, and bond orders are Wiberg–Mayer indices in similar orbitals.", "spin_orbit_coupling": "Its shift is that of self-consistent two-component PBE0, in a triple-zeta basis with spin–orbit core potentials on heavy atoms. A light degenerate radical has its first-order lowering instead, and a free F, Cl or Br atom has its hydride's shift plus that lowering (an atom's from the DFT code's built-in PBE atom)."}, "check_against_measurements": "On 20 measured enthalpies of splitting dimers (halides of Li, Na, K, Al, Ga, In, Sn and Fe, and Al2Me6), ωB97M-V is off by a mean of 5 kJ/mol (3.1%), and passes the marks that were set beforehand. Its changes between like molecules are 14% off, and 28 of the 28 clear ones have the right sign. The other methods' mean errors are PBE0-D3(BJ) 3.7%, r²SCAN-D4 3.7%, ωB97M(2) 2.9%, CCSD(T) 1.5% on 12. CCSD(T)'s leaves out 2 cases with a free Cu atom or opposed spins, withheld by a rule made after this check showed that such values can be far off.", "check_of_the_search": "Of 139 random reactions that were searched again, with 2.5 times the effort and other random starts, 0 of 263 species and 2 of 32 saddles came out over 4 kJ/mol lower. The largest fall in a barrier was 41 kJ/mol (13%). The reaction enthalpies moved by a mean of 0.1 kJ/mol (0.04%). That leaves out 1 whose repeat hadn't ended.", "products_less_reactants": {"enthalpy_at_298_K_kJ_per_mol": {"ωB97M-V": 123.5, "PBE0-D3(BJ)": 120.2, "r²SCAN-D4": 124.4, "ωB97M(2)": 126.4, "CCSD(T)": 124.3}, "agreement": "The 5 values agree on its sign. They span 6 kJ/mol, or 5% of ωB97M-V's.", "its_parts_kJ_per_mol": {"ωB97M-V electronic energy": 128.7, "spin–orbit shift": -0.3, "PBE0-D3(BJ) zero-point energy": -2.5, "heating to 298 K": -2.4}, "PBE0-D3(BJ)_entropy_at_298_K_J_per_mol_K": 183, "ωB97M-V_Gibbs_energy_at_1_bar_kJ_per_mol": {"298 K": 69, "500 K": 29, "700 K": -11}, "D3(BJ)_dispersion's_part_of_PBE0's_value_kJ_per_mol": 19.2}, "ceilings_on_the_rate": {"method": "A rough ceiling, as no path was searched: the equilibrium constant, times the rate at which the two products would rejoin if every collision of hard spheres 5 Å across did so, and at most kT/h. A barrier to rejoining, a change of spin or the need to line up makes the real rate lower, perhaps by powers of ten. It's the forward rate alone, in the high-pressure limit, so a small molecule at a reactor's pressure can be far slower, and a surface far faster. The rates aren't checked against measurements, and an error of 10 kJ/mol changes one 8-fold at 300 °C. The methods share their entropies, whose error can be tenfold too, and isn't in the spread.", "200 °C": {"log10_of_the_rate_per_s": {"ωB97M-V": 5.4, "PBE0-D3(BJ)": 5.8, "r²SCAN-D4": 5.3, "ωB97M(2)": 5.1, "CCSD(T)": 5.3}, "spread_across_methods_in_powers_of_ten": 0.7, "in_ωB97M-V": {"set_by": "the products' parting", "ΔH_kJ_per_mol": 121, "log10_of_the_prefactor_of_exp(−ΔH/RT)_per_s": 18.7}}, "300 °C": {"log10_of_the_rate_per_s": {"ωB97M-V": 7.8, "PBE0-D3(BJ)": 8.2, "r²SCAN-D4": 7.8, "ωB97M(2)": 7.6, "CCSD(T)": 7.8}, "spread_across_methods_in_powers_of_ten": 0.6, "in_ωB97M-V": {"set_by": "the products' parting", "ΔH_kJ_per_mol": 119, "log10_of_the_prefactor_of_exp(−ΔH/RT)_per_s": 18.7}}, "400 °C": {"log10_of_the_rate_per_s": {"ωB97M-V": 9.5, "PBE0-D3(BJ)": 9.8, "r²SCAN-D4": 9.5, "ωB97M(2)": 9.3, "CCSD(T)": 9.5}, "spread_across_methods_in_powers_of_ten": 0.5, "in_ωB97M-V": {"set_by": "the products' parting", "ΔH_kJ_per_mol": 117, "log10_of_the_prefactor_of_exp(−ΔH/RT)_per_s": 18.6}}}, "species": [{"species": "[InCl2Br]2", "name": "bromodichloroindium dimer", "formula": "Br2Cl4In2", "spin": "singlet", "starts_relaxed": {"by the learned potential": 48, "by DFT, until clearly higher": 8}, "in_PBE0-D3(BJ)": {"bonds_to_the_centre": [{"ligand": "Cl", "count": 2, "binds": "bridging", "distances_Å": {"In–Cl": [2.507, 2.507]}, "sum_of_those_bonds'_orders": 1.02, "ligand's_intrinsic_charge_e": -0.28}, {"ligand": "Cl", "count": 2, "distances_Å": {"In–Cl": 2.298}, "bond_order": 0.91, "relaxed_force_constant_N_per_m": 229, "ligand's_intrinsic_charge_e": -0.34}, {"ligand": "Br", "count": 2, "distances_Å": {"In–Br": 2.428}, "bond_order": 0.99, "relaxed_force_constant_N_per_m": 201, "ligand's_intrinsic_charge_e": -0.26}], "angles_degrees": {"Br–In–Cl": [110, 127], "Cl–In–Cl": [88, 108]}, "distance_between_the_centres_Å": 3.607, "bond_order_between_the_centres": 0.03, "centre's_charge_e": {"intrinsic": 0.89, "Bader": 1.59}, "dipole_moment_D": 0.0, "highest_filled_level_eV": -8.96, "orbital_gap_eV": 5.94, "zero_point_energy_kJ_per_mol": 17.8, "entropy_at_298_K_J_per_mol_K": 528, "strongest_harmonic_infrared_bands_[cm⁻¹,km/mol]": [[108, 9], [249, 58], [263, 168], [385, 100]], "atoms_Å": "In 0.000 0.000 0.000; Cl -0.716 0.961 -2.202; Cl -0.760 1.404 1.653; Br -0.192 -2.420 -0.064; In 1.630 1.643 -2.767; Cl 2.347 0.678 -0.566; Cl 2.390 0.243 -4.423; Br 1.822 4.062 -2.696"}}, {"species": "InCl2Br", "name": "bromodichloroindium", "formula": "BrCl2In", "spin": "singlet", "starts_relaxed": {"by the learned potential": 16, "by DFT, until clearly higher": 3}, "in_PBE0-D3(BJ)": {"bonds_to_the_centre": [{"ligand": "Cl", "count": 2, "distances_Å": {"In–Cl": 2.298}, "bond_order": 0.92, "relaxed_force_constant_N_per_m": 228, "ligand's_intrinsic_charge_e": -0.35}, {"ligand": "Br", "count": 1, "distances_Å": {"In–Br": 2.428}, "bond_order": 1.0, "relaxed_force_constant_N_per_m": 201, "ligand's_intrinsic_charge_e": -0.27}], "angles_degrees": {"Br–In–Cl": [121], "Cl–In–Cl": [119]}, "centre's_charge_e": {"intrinsic": 0.96, "Bader": 1.56}, "dipole_moment_D": 0.53, "highest_filled_level_eV": -8.96, "orbital_gap_eV": 6.02, "zero_point_energy_kJ_per_mol": 7.6, "entropy_at_298_K_J_per_mol_K": 355, "strongest_harmonic_infrared_bands_[cm⁻¹,km/mol]": [[258, 15], [370, 44], [392, 69]], "atoms_Å": "In 0.000 0.000 0.000; Cl 0.615 -1.387 -1.727; Cl -0.022 2.269 -0.362; Br -0.613 -0.915 2.163"}}], "notes_on_the_results": {"remarks": ["The dimer is bridged by 2 Cl."]}, "run_times": ["search over shapes, conformers and spins, with the learned potential OrbMol-v2, 2 runs (4 to 8 atoms): 23 to 55 s each on 4 vCPUs (AMD EPYC).", "PBE0-D3(BJ) relaxations and vibrations, in the DFT code (8 atoms): 1,853 s on 8 vCPUs (AMD EPYC).", "single points in four functionals, with PBE0's charges and bond orders, in the DFT code (8 atoms): 148 s on 8 vCPUs (AMD EPYC).", "PBE0-D3(BJ) relaxations and vibrations, in the DFT code (4 atoms): 269 s on 4 vCPUs (AMD EPYC).", "single points in four functionals, with PBE0's charges and bond orders, in the DFT code (4 atoms): 75 s on 4 vCPUs (AMD EPYC).", "PBE0 single points without and with spin–orbit coupling, in the DFT code (8 atoms): 32 s on 8 vCPUs (AMD EPYC).", "CCSD(T) in a triple-zeta basis, and MP2 in a quadruple-zeta one, in the DFT code (8 atoms): 273 s on 32 vCPUs (Intel Xeon).", "PBE0 single points without and with spin–orbit coupling, in the DFT code (4 atoms): 7 s on 4 vCPUs (AMD EPYC).", "CCSD(T) in a triple-zeta basis, and MP2 in a quadruple-zeta one, in the DFT code (4 atoms): 25 s on 8 vCPUs (AMD EPYC)."]}